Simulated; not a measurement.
{"formula": "ZnCr2O4", "space_group": "Fd-3m", "property": "effective masses", "method": {"name": "r²SCAN+U without spin–orbit coupling or phonons, as the bare bands' conductivity masses, averaged over each edge's carriers at 300 K", "program": "The DFT code and BoltzTraP2 26.3.1"}, "notes": ["The distance to the next band is the least at one k-point, among the states within 0.1 eV of the edge.", "The masses are averaged over magnetic domains.", "The moments are held in their order, which a real crystal may have lost at 300 K. Another order, even of nearly the same energy, can halve or double a heavy mass.", "These masses can depend strongly on the U, and with the same U two codes differed by a quarter in one of our tests. Real carriers in such a crystal may hop as small polarons, which are left out.", "The remaining notes are on the crystal's structure and ground state.", "In our tests on oxides, the gap in r²SCAN with a U missed measured ones by 0.5 eV on average, and was about as often too wide as too narrow.", "r²SCAN+U can choose the wrong magnetic order, or give one to a crystal that really has none."], "caution": "Some of these results are doubtful; see the notes after them.", "values": {"electron_mass_mₑ": 1.2, "electron_density_of_states_mass_mₑ": 1.2, "effective_density_of_conduction_states_at_300_K_per_cm3": 3.3e+19, "distance_to_the_next_conduction_band_of_its_spin_eV": 0.05, "hole_mass_mₑ": 3.9, "hole_density_of_states_mass_mₑ": 4.7, "effective_density_of_valence_states_at_300_K_per_cm3": 2.6e+20, "distance_to_the_next_valence_band_of_its_spin_eV": 0.0}, "structure": {"origin_choice": 2, "cell": {"a": 8.33}, "sites": [["Zn", "8a", 0.125, 0.125, 0.125], ["Cr", "16d", 0.5, 0.5, 0.5], ["O", "32e", 0.2612, 0.2612, 0.2612]], "relaxed_in": "r²SCAN+U (U = 1 eV on Cr)", "starting_structure": "a calculated one from the Open Quantum Materials Database"}, "ground_state": {"method": "r²SCAN+U", "program": "dft", "energy_above_hull_meV_per_atom": 0, "magnetic_order": "antiferromagnetic"}, "notes_on_the_results": {"notes": ["The magnetic cell is twice as large as the crystal's primitive cell. That folds the bands, so the next band can be the same one, brought from another wavevector.", "The remaining notes are on the crystal's structure and ground state.", "The crystal's relaxation began in space group I4_1/amd with 14 atoms in the primitive cell, and ended within 0.03 Å of the higher symmetry of space group Fd-3m.", "Learned potentials relaxed some other structures of this formula and put them higher, and DFT didn't calculate them, so one may still be lower.", "In its magnetic order, a distortion strains the crystal by up to 0.2% and shifts atoms by up to 0.01 Å, which is averaged out in the structure that is given."], "on_the_method": {"known_error": "We have no test on magnets or on bands as narrow as its holes', whose masses depend strongly on the functional and the U, and whose real carriers often hop as small polarons."}}, "run_times": {"this_property": ["r²SCAN+U single point with band energies, 5 runs (28 atoms, 150 k-points, spin-polarised): from 36 s (bands at 42 k-points) to 2.8 min (bands at 320 k-points) on 16 vCPUs, summing to 8.3 min.", "BoltzTraP2, band interpolation and Boltzmann transport (28 atoms, 22 bands, 341 irreducible k-points): 9 s on 4 vCPUs (AMD EPYC).", "Together these used 2.2 vCPU-hours."]}}